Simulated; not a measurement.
{"formula": "CsNiI3", "space_group": "P6_3/mmc", "property": "surface energy and band edges", "of": {"face": "(1 0 -1 1)", "terminations": ["half a plane of I, with Ni at 0.43 Å beneath it as cut", "half a plane of I, with CsI at 1.60 Å beneath it as cut"]}, "method": {"name": "r²SCAN+U+rVV10 (U = 2.4 eV on Ni) on a slab, with HSE06 for the band edges that are marked so", "program": "dft", "known_error": "Magnets with a gap are untested, and on ten faces of other crystals ionisation energies were on average 0.8 eV too low in r²SCAN and 0.4 eV off in HSE06, and up to 1.7 and 1.1 too low. No slab in those tests had a U."}, "notes": ["The slab was started in the crystal's magnetic order, and no other was tried at the face.", "The moments are sizes, for each element's outermost atoms, however deep those lie. Each is within a sphere whose radius is about 0.4 of its atom's shortest bond, so a change in that bond at the face changes the value by that alone.", "The cut leaves half of one plane on each side, and a face that ends in a whole plane can have very different values.", "The cut breaks 13.0 Cs–I (3.99 to 4.12 Å) and 3.9 Ni–I (2.78 Å) bonds per nm², for the two new faces together.", "The slab's two sides differ, so its energy and stress are their means, and any pair of numbers is in the order of the terminations.", "With a U, the d or f electrons at a face may have several states, and no other was sought.", "The slab is bare and stoichiometric. A learned potential (PET-OMat) chose its cut and starting positions, from which r²SCAN+U+rVV10 relaxed it, with its middle held. A reconstruction may have been missed.", "The remaining notes are on the crystal's structure and ground state.", "In our tests on five chlorides and bromides, the gap in r²SCAN with a U was up to 1.5 eV too narrow.", "With spin–orbit coupling a gap in r²SCAN+U+rVV10 is usually too narrow, so it needn't be nearer the real one than the gap without.", "r²SCAN+U+rVV10 can choose the wrong magnetic order, or give one to a crystal that really has none."], "caution": "Some of these results are doubtful; see the notes after them.", "structure": {"cell": {"a": 7.987, "c": 6.699}, "sites": [["Cs", "2c", "1/3", "2/3", 0.25], ["Ni", "2a", 0, 0, 0], ["I", "6h", 0.84, 0.68, 0.25]], "relaxed_in": "r²SCAN+U+rVV10 (U = 2.4 eV on Ni)", "starting_structure": "a measured one from the Crystallography Open Database", "slab": {"atoms": 100, "thickness_A": 24.1, "surface_cell": {"a": 10.43, "b": 15.36, "gamma": 73.7}}}, "values": {"mean_surface_energy_J_per_m2": 0.25, "ionisation_energy_eV": [6.51, 6.02], "electron_affinity_eV": [4.71, 4.22], "ionisation_energy_hse06_eV": [6.88, 6.38], "electron_affinity_hse06_eV": [4.28, 3.79], "mean_tensile_surface_stress_averaged_over_directions_N_per_m": 0.2, "outer_atoms_move_out_from_slab_middle_A": [{"I": 0.43}, {"I": -0.12}], "moment_within_spheres_of_topmost_atoms_μB": [{"Ni": 1.56}, {"Ni": 1.57}], "their_moment_within_spheres_in_the_crystal_μB": [{"Ni": 1.54}, {"Ni": 1.54}]}, "ground_state": {"method": "r²SCAN+U+rVV10", "program": "dft", "energy_above_hull_meV_per_atom": 0, "magnetic_order": "antiferromagnetic"}, "notes_on_the_results": {"notes": ["Relaxing moves I atoms by up to 1.1 Å, so the values are of a face that has rearranged, and may no longer end as it was cut.", "The values leave out spin–orbit coupling, which takes the crystal's gap from 1.80 to 1.69 eV, and can move both band edges.", "Another cut of this face gives 0.29 J/m², as the mean of its two sides.", "Another cut of this face, which the learned potential puts about as low or lower, wasn't calculated to the end or failed a check.", "The remaining notes are on the crystal's structure and ground state.", "The ground state's band edges weren't searched for again with spin–orbit coupling, so its gap with that may be too wide."]}, "run_times": {"this_property": ["The learned potential PET-OMat, first guess at the structure, which DFT may not use (20 atoms): 12 s on 4 vCPUs (AMD EPYC).", "The learned potential PET-OMat, screening and relaxations of candidate slabs, 4 runs: from 48 s (at most 96 atoms, 1 face) to 4.1 min (at most 128 atoms, 3 faces) on 16 vCPUs, summing to 9.3 min.", "r²SCAN+U+rVV10 relaxation in a fixed cell, 11 runs (spin-polarised, cell with vacuum): from 38 s (20 atoms, 9 k-points, 5 steps) to 14 min (100 atoms, 4 k-points, 14 steps) on 16 vCPUs, summing to 53 min.", "r²SCAN+U+rVV10 relaxation in a fixed cell (100 atoms, 6 k-points, spin-polarised, cell with vacuum, 13 steps): 20 min on 32 vCPUs (AMD EPYC).", "r²SCAN+U+rVV10 single point, 23 runs (spin-polarised): from 9 s (20 atoms, 24 k-points) to 9.9 min (100 atoms, 6 k-points, cell with vacuum) on 16 vCPUs, summing to 55 min.", "r²SCAN+U+rVV10 single point (20 atoms, 4 k-points, spin-polarised, cell with vacuum): 69 s on 4 vCPUs (AMD EPYC).", "r²SCAN+U+rVV10 single point with band energies, 6 runs (spin-polarised, cell with vacuum): from 2.0 min (40 atoms, 9 k-points, bands at 16 k-points) to 21 min (100 atoms, 6 k-points, bands at 14 k-points) on 16 vCPUs (AMD EPYC), summing to 70 min.", "r²SCAN+U+rVV10 single point with band energies (20 atoms, 12 k-points, bands at 1 k-point, spin-polarised): 27 s on 4 vCPUs (AMD EPYC).", "HSE06 single point with band energies (20 atoms, 12 k-points, bands at 3 k-points, spin-polarised): 54 s on 32 vCPUs (AMD EPYC).", "HSE06 single point, 5 runs (spin-polarised, cell with vacuum): from 73 s (20 atoms, 4 k-points) to 10 min (60 atoms, 2 k-points) on 16 vCPUs (AMD EPYC), summing to 26 min.", "HSE06 single point (60 atoms, 4 k-points, spin-polarised, cell with vacuum): 14 min on 32 vCPUs (AMD EPYC).", "Together these used 76 vCPU-hours.", "These runs were for 6 cuts of its faces together."]}}